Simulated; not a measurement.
{"formula": "Ag2HgSF2", "space_group": "Cmcm", "property": "relaxed structure and formation energy", "method": {"name": "r²SCAN", "program": "dft", "known_error": "On oxides and halides in our tests, it missed measured formation enthalpies by 0.07 eV per atom and volumes by 1% on average. Its competing phases and elements may have used any of our builds. Put on one zero, their energies agreed within 0.13 meV per atom in nine of ten, but about one magnetic run in fifty ended in another state."}, "notes": ["The values with spin–orbit coupling rest on a further run, with no atom moved. All the others leave it out.", "The hull is built from a list of measured and predicted phases of these elements, in the same method. Most of those were relaxed by a learned potential and then loosely by DFT, which in a few left the potential's cell as it was.", "In our tests the cohesive energies of 22 transition metals missed by 0.4 eV per atom on average, and a compound carries its elements' errors in proportion.", "Our list of phases has no other structure of this formula, so none was compared.", "r²SCAN puts Cu's and Ag's filled d levels too high, so such a compound's gap is typically 1 to 2 eV too narrow, and can close."], "values": {"formation_energy_eV_per_atom": -0.866, "energy_above_hull_meV_per_atom": 38, "cohesive_energy_eV_per_atom": 2.69, "band_gap_eV": 1.28, "gap_is_direct": false, "least_direct_gap_eV": 1.59, "density_g_per_cm3": 7.08, "volume_Å3_per_atom": 19.02, "magnetic_order": "none", "formation_energy_with_spin_orbit_eV_per_atom": -0.865, "band_gap_with_spin_orbit_eV": 1.25, "least_direct_gap_with_spin_orbit_eV": 1.58, "dimensions_of_bonding": 3, "is_polar": false, "nearest_neighbours_Å": {"Ag–F": 2.14, "Hg–S": 2.39}, "neighbours": {"Ag": "2 F at 2.14 and 2.47 Å and 1 S at 2.41 Å [AgF₂S, flat, with angles of 94, 108 and 157°]", "Hg": "2 S at 2.39 Å (180° apart) and 4 F at 2.69 Å", "S": "2 Hg at 2.39 Å and 2 Ag at 2.41 Å", "F": "2 Ag at 2.14 and 2.47 Å and 2 Hg at 2.69 Å"}, "shortest_distances_of_other_pairs_Å": {"Hg–Hg": 3.13, "Ag–Ag": 3.28, "Ag–Hg": 3.66}, "lowest_mixture_of_other_formulas": [{"formula": "Hg3S2F2", "space_group": "I2_13", "share_of_atoms": 0.389, "formation_energy_eV_per_atom": -0.899, "structure_is_from": "the Materials Project"}, {"formula": "Ag3SF2", "space_group": "Immm", "share_of_atoms": 0.303, "formation_energy_eV_per_atom": -0.845, "structure_is_from": "Alexandria"}, {"formula": "Ag2F", "space_group": "P-3m1", "share_of_atoms": 0.273, "formation_energy_eV_per_atom": -0.847, "structure_is_from": "the Materials Project"}, {"formula": "SF6", "space_group": "P-3m1", "share_of_atoms": 0.035, "formation_energy_eV_per_atom": -1.915, "structure_is_from": "the Materials Project"}], "energy_above_that_mixture_meV_per_atom": 38}, "structure": {"cell": {"a": 12.905, "b": 5.651, "c": 6.261}, "sites": [["Ag", "8g", 0.182, 0.4123, 0.25], ["Hg", "4a", 0, 0, 0], ["S", "4c", 0, 0.3199, 0.25], ["F", "8g", 0.1551, 0.8454, 0.25]], "relaxed_in": "r²SCAN", "before_relaxation": {"source": "a calculated one, made by putting other elements into a structure from the Materials Project or the Crystallography Open Database and relaxing it with the learned potential PET-OMat", "space_group": "Cmcm", "cell": {"a": 12.67, "b": 5.991, "c": 6.607}, "sites": [["Ag", "8g", 0.1773, 0.4376, 0.25], ["Hg", "4a", 0, 0, 0], ["S", "4c", 0, 0.296, 0.25], ["F", "8g", 0.1567, 0.8394, 0.25]]}}, "notes_on_the_results": {"notes": ["DFT reaches this structure both by itself and after a learned potential has taken the relaxation's first steps. No distortion of lower symmetry was looked for, except any that an order of spins or orbitals brings, so the crystal may be unstable against one.", "Through its 1 S and 2 F, Ag shares corners with 3 Ag (Ag–F/S–Ag 92 to 155°) and 6 Hg. Through its 2 S and 4 F, Hg shares faces with 2 Hg, and corners with 12 Ag.", "The formation energy is relative to fcc Ag, solid Hg, orthorhombic S₈ and F₂ molecules.", "No lower state came from starting with parallel or opposed spins.", "The band gap is indirect, from the zone-boundary point k = (1, 0, 0) to Γ. The least direct gap lies at Γ. Here k is in the reciprocal axes of the conventional cell."]}, "run_times": {"relaxation_and_ground_state": ["r²SCAN single point, 6 runs (12 atoms): from 14 s (36 k-points, light settings) to 40 s (162 k-points) on 4 vCPUs (Intel Xeon), summing to 2.6 min.", "r²SCAN relaxation, 2 runs (12 atoms, 6 steps): 38 s (36 k-points) and 43 s (48 k-points) on 4 vCPUs (Intel Xeon).", "r²SCAN single point with band energies, 2 runs (12 atoms, 48 k-points): 22 s (bands at 8 k-points) and 41 s (bands at 67 k-points) on 4 vCPUs (Intel Xeon).", "r²SCAN+SOC single point with band energies (12 atoms, 36 k-points, bands at 11 k-points): 10 s on 16 vCPUs (Intel Xeon).", "Together these used 23 vCPU-minutes."]}}